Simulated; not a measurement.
{"material": "TiAl₃ on Ge(110)", "family": "metallic compounds on silicon and germanium", "design": {"semiconductor": "Ge", "face": "(110)", "contact": "TiAl3"}, "name": "TiAl₃ on Ge(110)", "semiconductor": "Ge", "semiconductor_face": "(110)", "contact": "TiAl3", "contact_structure": "D0₂₂", "contact_space_group": "I4/mmm", "spin": "none, so any magnetic order is left out", "terminating_element": null, "segregated_element": null, "method": "Periodic cells of alternating semiconductor and contact, each with two interfaces and its own orientation of the contact, which takes the strain. The learned potential PET-MAD chose each cell's endings and arrangement. Our DFT code then relaxed all but the semiconductor's middle in r²SCAN (PAW, 480 eV). A barrier joins r²SCAN's Fermi level to the bulk's HSE06 band edges through the electrostatic potential in that middle, with spin–orbit coupling in the valence edge. It and the interface energy are means of the cell's two interfaces. The interface energy is against the bulk semiconductor and the strained contact, whose strain energy is the learned potential's, at the chemical potentials given, which are in the middle of any range that is left free, and against the pure element for any added atoms. That with no reservoir has each cell at the potentials that favour it least, of those that the two crystals allow. A relaxation has settled once its forces are under 0.12 eV/Å and the next step promises under 0.03 eV, or once they are under 0.35 eV/Å and two steps have gained under 0.03 eV.", "check_against_measurements": {"summary": "This method failed its comparison with measurements on such contacts. Against published barriers of 12 compound contacts on Si and Ge, half of them sputtered nitrides and most with one reading, it was 0.30 eV off (root mean square). The difference between two contacts was 0.36 eV off, which is worse than the 0.26 eV of predicting none, and had the right sign in only 7 of 18 pairs that differ by 0.2 eV or more. Three of the nitrides, including the worst miss, had an amorphous layer at the interface, which the calculation lacks, but it fails without them too. SiGe and interface energies are unchecked. So these values are this method's, and aren't known to be a real contact's.", "properties": {}}, "known_limit": "In the comparison with measurements, six of the seven contacts on Ge whose electron barriers were calculated under 0.35 eV measure 0.49 to 0.60 eV. So a low calculated electron barrier on Ge, or a high one for holes, is probably not a real contact's.", "notes": ["every interface is clean and at 0 K; the search lets the outer 3 to 4 Å of each crystal mix, which for a reactive metal can take up most or all of the contact, as that may be only 11 Å thick", "the search is short and can miss the lowest arrangement, and the barriers have no image lowering or band bending", "the k-mesh is shifted to leave out the zone's centre, so states at a band's very edge aren't sampled; a negative barrier means that the Fermi level lies in the band, and its size is rough", "VASP supplied the band edges' small steps from the k-mesh to the true extrema, and the spin–orbit shift"], "electron_barrier_eV": 0.47, "hole_barrier_eV": 0.18, "hse06_band_gap_eV": 0.65, "interface_energy_J_per_m2": 0.92, "interface_energy_with_no_reservoir_J_per_m2": 1.02, "values_are": "means over the cells", "cells_without_a_result": 0, "barrier_standard_error_eV": 0.07, "barrier_standard_error_is": "from the 0.14 eV by which such a contact's cells usually scatter", "chemical_potentials_against_the_elements_eV": {"Ge": 0.0, "Ti": -0.87, "Al": -0.29}, "cells": [{"contact_face": "(001)", "contact_strains_percent": [5.0, -1.1], "area_angstrom2": 91.1, "formula": "Al64Ge104Ti24", "electron_barrier_eV": 0.45, "hole_barrier_eV": 0.2, "interface_energy_J_per_m2": 0.87, "k_mesh": [6, 2, 1], "largest_force_eV_per_angstrom": 0.089, "relaxation_settled": true, "thickest_mixed_layer_angstrom": 0.1, "contact_atoms": 88, "contact_atoms_over_3.6_angstrom_from_the_semiconductors": 60, "structure_from_the_learned_potential": {"lattice_angstrom": [[0.0, 5.676, 0.0], [-16.053, 0.0, 0.0], [-0.031, -0.028, 41.267]], "species": ["Al", "Al", "Al", "Al", "Al", "Al", "Al", "Al", "Al", "Al", "Al", "Al", "Al", "Al", "Al", "Al", "Ti", "Al", "Ti", "Al", "Ti", "Ti", "Ti", "Ti", "Ge", "Ge", "Ge", "Ge", "Ge", "Ge", "Ge", "Al", "Ge", "Al", "Ge", "Ge", "Ge", "Ge", "Ge", "Ge", "Ge", "Ge", "Ge", "Ge", "Ge", "Ge", "Ge", "Ge", "Ge", "Ge", "Ge", "Ge", "Ge", "Ge", "Ge", "Ge", "Ge", "Ge", "Ge", "Ge", "Ge", "Ge", "Ge", "Ge", "Ge", "Ge", "Ge", "Ge", "Ge", "Ge", "Ge", "Ge", "Ge", "Ge", "Ge", "Ge", "Ge", "Ge", "Ge", "Ge", "Ge", "Ge", "Ge", "Ge", "Ge", "Ge", "Ge", "Ge", "Ge", "Ge", "Ge", "Ge", "Ge", "Ge", "Ge", "Ge", "Ge", "Ge", "Ge", "Ge", "Ge", "Ge", "Ge", "Ge", "Ge", "Ge", "Ge", "Ge", "Ge", "Ge", "Ge", "Ge", "Ge", "Ge", "Ge", "Ge", "Ge", "Ge", "Ge", "Ge", "Ge", "Ge", "Al", "Al", "Ge", "Ge", "Ge", "Ge", "Ge", "Ge", "Ge", "Ge", "Ti", "Ti", "Al", "Ti", "Ti", "Ti", "Ti", "Al", "Al", "Al", "Al", "Al", "Al", "Al", "Al", "Al", "Al", "Al", "Al", "Al", "Al", "Al", "Al", "Al", "Ti", "Ti", "Ti", "Ti", "Ti", "Ti", "Al", "Al", "Al", "Al", "Al", "Al", "Al", "Al", "Al", "Al", "Al", "Al", "Al", "Al", "Al", "Al", "Al", "Al", "Ti", "Ti", "Ti", "Ti", "Ti", "Ti", "Al", "Al", "Al", "Al", "Al", "Al"], "cartesian_positions_angstrom": [[-0.876, 2.208, -16.437], [-3.555, 2.222, -16.436], [-0.876, 5.046, -16.43], [-11.591, 5.068, -16.394], [-3.558, 5.058, -16.422], [-8.884, 5.034, -16.397], [-11.596, 2.15, -16.393], [-8.883, 2.115, -16.385], [-14.237, 5.061, -16.385], [-6.235, 2.192, -16.389], [-14.243, 2.195, -16.377], [-6.239, 5.062, -16.389], [-10.261, 3.589, -14.608], [-15.608, 3.639, -14.454], [-4.947, 3.673, -14.418], [-2.207, 0.829, -14.428], [-4.832, 0.819, -14.272], [-12.885, 0.813, -14.228], [-2.228, 3.624, -14.281], [-7.525, 0.694, -14.211], [-15.597, 0.776, -14.22], [-10.207, 0.742, -14.184], [-7.619, 3.509, -14.19], [-12.922, 3.64, -14.161], [-0.952, 5.063, -12.419], [-6.208, 2.292, -12.38], [-3.745, 5.017, -12.38], [-3.612, 2.345, -12.393], [-11.436, 4.838, -12.318], [-14.31, 2.293, -12.313], [-8.795, 4.851, -12.303], [-0.877, 2.311, -12.289], [-10.017, 2.516, -12.223], [-14.359, 4.968, -12.218], [-6.077, 1.362, -10.108], [-14.029, 1.336, -10.071], [-1.924, 1.529, -10.083], [-11.941, 5.706, -10.05], [-8.136, 0.014, -10.051], [-0.001, 5.514, -10.033], [-3.952, 0.052, -10.024], [-10.025, 1.559, -9.929], [-6.037, 2.814, -8.084], [-14.027, 2.805, -8.053], [-8.023, 4.273, -8.041], [-12.049, 4.277, -8.042], [-4.018, 4.246, -8.05], [-2.009, 2.842, -8.014], [0.013, 4.193, -7.991], [-10.036, 2.916, -7.95], [-14.047, 1.419, -6.02], [-10.033, 1.419, -6.02], [-6.02, 1.419, -6.02], [-2.007, 1.419, -6.02], [-12.04, 0.0, -6.02], [-8.027, 0.0, -6.02], [-4.013, 0.0, -6.02], [0.0, 0.0, -6.02], [-12.04, 4.257, -4.013], [-8.027, 4.257, -4.013], [-4.013, 4.257, -4.013], [0.0, 4.257, -4.013], [-10.033, 2.838, -4.013], [-6.02, 2.838, -4.013], [-2.007, 2.838, -4.013], [-14.047, 2.838, -4.013], [-10.033, 1.419, -2.007], [-6.02, 1.419, -2.007], [-2.007, 1.419, -2.007], [-14.047, 1.419, -2.007], [-8.027, 0.0, -2.007], [-4.013, 0.0, -2.007], [0.0, 0.0, -2.007], [-12.04, 0.0, -2.007], [-8.027, 4.257, 0.0], [-4.013, 4.257, 0.0], [0.0, 4.257, 0.0], [-12.04, 4.257, 0.0], [-6.02, 2.838, 0.0], [-2.007, 2.838, 0.0], [-14.047, 2.838, 0.0], [-10.033, 2.838, 0.0], [-6.02, 1.419, 2.007], [-2.007, 1.419, 2.007], [-14.047, 1.419, 2.007], [-10.033, 1.419, 2.007], [-4.013, 0.0, 2.007], [0.0, 0.0, 2.007], [-12.04, 0.0, 2.007], [-8.027, 0.0, 2.007], [-4.013, 4.257, 4.013], [0.0, 4.257, 4.013], [-12.04, 4.257, 4.013], [-8.027, 4.257, 4.013], [-2.007, 2.838, 4.013], [-14.047, 2.838, 4.013], [-10.033, 2.838, 4.013], [-6.02, 2.838, 4.013], [-2.007, 1.419, 6.02], [-14.047, 1.419, 6.02], [-10.033, 1.419, 6.02], [-6.02, 1.419, 6.02], [0.0, 0.0, 6.02], [-12.04, 0.0, 6.02], [-8.027, 0.0, 6.02], [-4.013, 0.0, 6.02], [-2.014, 2.876, 7.99], [-12.038, 4.254, 8.025], [-8.006, 4.216, 8.001], [-10.026, 2.878, 7.978], [-4.032, 4.259, 8.057], [-14.061, 2.848, 8.034], [-0.012, 4.258, 8.037], [-6.014, 2.78, 8.095], [-1.972, 1.497, 9.982], [-11.943, 5.752, 9.969], [-8.099, 5.602, 10.006], [-3.952, 5.707, 10.056], [-9.964, 1.584, 10.03], [-14.088, 1.367, 10.015], [-6.046, 1.327, 10.13], [-0.044, -0.085, 10.113], [-14.341, 4.942, 12.282], [-8.88, 2.278, 12.256], [-3.601, 4.76, 12.3], [-2.085, 2.473, 12.274], [-14.237, 2.27, 12.302], [-11.64, 2.324, 12.351], [-11.68, 4.968, 12.297], [-8.71, 5.008, 12.364], [-6.24, 2.258, 12.395], [-1.002, 4.854, 12.41], [-4.847, 3.512, 14.194], [-15.647, 3.53, 14.217], [-4.93, 0.69, 14.19], [-12.963, 0.738, 14.195], [-2.241, 0.717, 14.228], [-7.639, 0.808, 14.235], [-10.269, 3.634, 14.209], [-15.65, 0.731, 14.337], [-7.539, 3.661, 14.347], [-10.283, 0.812, 14.352], [-2.236, 3.566, 14.658], [-12.961, 3.598, 14.493], [-6.249, 5.031, 16.363], [-6.254, 2.175, 16.366], [-3.609, 2.085, 16.402], [-3.605, 5.019, 16.409], [-8.931, 5.04, 16.38], [-0.892, 2.117, 16.429], [-14.293, 2.156, 16.399], [-0.894, 5.026, 16.44], [-14.296, 5.02, 16.416], [-8.931, 2.214, 16.393], [-11.606, 5.034, 16.4], [-11.601, 2.175, 16.418], [-15.62, 0.752, 18.51], [-12.946, 3.591, 18.5], [-4.925, 0.742, 18.502], [-2.246, 3.577, 18.501], [-10.273, 0.76, 18.496], [-7.595, 3.602, 18.49], [-12.948, 0.755, 18.548], [-10.27, 3.603, 18.532], [-2.252, 0.74, 18.561], [-15.623, 3.587, 18.549], [-7.6, 0.764, 18.518], [-4.928, 3.581, 18.51], [-14.281, 2.176, 20.64], [-11.608, 5.007, 20.637], [-3.588, 2.174, 20.627], [-0.906, 5.006, 20.635], [-8.934, 2.176, 20.629], [-6.264, 5.005, 20.625], [-14.281, 5.008, 20.64], [-11.607, 2.177, 20.637], [-3.588, 5.002, 20.629], [-0.907, 2.172, 20.636], [-8.936, 5.007, 20.631], [-6.263, 2.176, 20.626], [-2.244, 0.753, 22.749], [-15.618, 3.59, 22.766], [-7.599, 0.743, 22.759], [-4.928, 3.597, 22.755], [-12.943, 0.756, 22.774], [-10.272, 3.579, 22.778], [-15.618, 0.754, 22.732], [-12.947, 3.592, 22.752], [-4.929, 0.759, 22.725], [-2.251, 3.596, 22.72], [-10.271, 0.743, 22.725], [-7.602, 3.581, 22.749]]}, "structure_relaxed_in_r2scan": {"lattice_angstrom": [[0.0, 5.676, 0.0], [-16.053, 0.0, 0.0], [-0.065, -0.02, 41.204]], "species": ["Al", "Al", "Al", "Al", "Al", "Al", "Al", "Al", "Al", "Al", "Al", "Al", "Al", "Al", "Al", "Al", "Ti", "Al", "Ti", "Al", "Ti", "Ti", "Ti", "Ti", "Ge", "Ge", "Ge", "Ge", "Ge", "Ge", "Ge", "Al", "Ge", "Al", "Ge", "Ge", "Ge", "Ge", "Ge", "Ge", "Ge", "Ge", "Ge", "Ge", "Ge", "Ge", "Ge", "Ge", "Ge", "Ge", "Ge", "Ge", "Ge", "Ge", "Ge", "Ge", "Ge", "Ge", "Ge", "Ge", "Ge", "Ge", "Ge", "Ge", "Ge", "Ge", "Ge", "Ge", "Ge", "Ge", "Ge", "Ge", "Ge", "Ge", "Ge", "Ge", "Ge", "Ge", "Ge", "Ge", "Ge", "Ge", "Ge", "Ge", "Ge", "Ge", "Ge", "Ge", "Ge", "Ge", "Ge", "Ge", "Ge", "Ge", "Ge", "Ge", "Ge", "Ge", "Ge", "Ge", "Ge", "Ge", "Ge", "Ge", "Ge", "Ge", "Ge", "Ge", "Ge", "Ge", "Ge", "Ge", "Ge", "Ge", "Ge", "Ge", "Ge", "Ge", "Ge", "Ge", "Ge", "Ge", "Al", "Al", "Ge", "Ge", "Ge", "Ge", "Ge", "Ge", "Ge", "Ge", "Ti", "Ti", "Al", "Ti", "Ti", "Ti", "Ti", "Al", "Al", "Al", "Al", "Al", "Al", "Al", "Al", "Al", "Al", "Al", "Al", "Al", "Al", "Al", "Al", "Al", "Ti", "Ti", "Ti", "Ti", "Ti", "Ti", "Al", "Al", "Al", "Al", "Al", "Al", "Al", "Al", "Al", "Al", "Al", "Al", "Al", "Al", "Al", "Al", "Al", "Al", "Ti", "Ti", "Ti", "Ti", "Ti", "Ti", "Al", "Al", "Al", "Al", "Al", "Al"], "cartesian_positions_angstrom": [[-0.849, 2.2, -16.423], [-3.518, 2.199, -16.415], [-0.849, 5.057, -16.4], [-11.569, 5.081, -16.391], [-3.522, 5.062, -16.396], [-8.85, 5.06, -16.384], [-11.572, 2.142, -16.4], [-8.856, 2.112, -16.388], [-14.214, 5.05, -16.389], [-6.205, 2.178, -16.359], [-14.218, 2.178, -16.372], [-6.205, 5.054, -16.374], [-10.227, 3.577, -14.663], [-15.571, 3.629, -14.482], [-4.905, 3.665, -14.465], [-2.164, 0.854, -14.372], [-4.806, 0.828, -14.242], [-12.857, 0.783, -14.268], [-2.198, 3.675, -14.25], [-7.49, 0.694, -14.209], [-15.552, 0.783, -14.21], [-10.181, 0.727, -14.192], [-7.601, 3.522, -14.164], [-12.86, 3.603, -14.181], [-0.813, 5.021, -12.354], [-6.231, 2.316, -12.354], [-3.833, 4.997, -12.355], [-3.616, 2.396, -12.363], [-11.396, 4.849, -12.304], [-14.276, 2.304, -12.315], [-8.751, 4.819, -12.257], [-0.848, 2.325, -12.269], [-10.077, 2.509, -12.225], [-14.246, 4.951, -12.285], [-6.09, 1.365, -10.09], [-14.08, 1.322, -10.07], [-1.996, 1.613, -10.065], [-11.981, 5.694, -10.029], [-8.155, 0.014, -10.008], [-0.122, 5.594, -10.0], [-3.961, 0.068, -10.004], [-10.06, 1.541, -9.918], [-6.053, 2.814, -8.074], [-14.068, 2.802, -8.049], [-8.042, 4.258, -8.024], [-12.077, 4.26, -8.037], [-4.052, 4.264, -8.038], [-2.052, 2.875, -7.986], [-0.023, 4.208, -7.993], [-10.057, 2.909, -7.947], [-14.047, 1.419, -6.02], [-10.033, 1.419, -6.02], [-6.02, 1.419, -6.02], [-2.007, 1.419, -6.02], [-12.04, 0.0, -6.02], [-8.027, 0.0, -6.02], [-4.013, 0.0, -6.02], [0.0, 0.0, -6.02], [-12.04, 4.257, -4.013], [-8.027, 4.257, -4.013], [-4.013, 4.257, -4.013], [0.0, 4.257, -4.013], [-10.033, 2.838, -4.013], [-6.02, 2.838, -4.013], [-2.007, 2.838, -4.013], [-14.047, 2.838, -4.013], [-10.033, 1.419, -2.007], [-6.02, 1.419, -2.007], [-2.007, 1.419, -2.007], [-14.047, 1.419, -2.007], [-8.027, 0.0, -2.007], [-4.013, 0.0, -2.007], [0.0, 0.0, -2.007], [-12.04, 0.0, -2.007], [-8.027, 4.257, 0.0], [-4.013, 4.257, 0.0], [0.0, 4.257, 0.0], [-12.04, 4.257, 0.0], [-6.02, 2.838, 0.0], [-2.007, 2.838, 0.0], [-14.047, 2.838, 0.0], [-10.033, 2.838, 0.0], [-6.02, 1.419, 2.007], [-2.007, 1.419, 2.007], [-14.047, 1.419, 2.007], [-10.033, 1.419, 2.007], [-4.013, 0.0, 2.007], [0.0, 0.0, 2.007], [-12.04, 0.0, 2.007], [-8.027, 0.0, 2.007], [-4.013, 4.257, 4.013], [0.0, 4.257, 4.013], [-12.04, 4.257, 4.013], [-8.027, 4.257, 4.013], [-2.007, 2.838, 4.013], [-14.047, 2.838, 4.013], [-10.033, 2.838, 4.013], [-6.02, 2.838, 4.013], [-2.007, 1.419, 6.02], [-14.047, 1.419, 6.02], [-10.033, 1.419, 6.02], [-6.02, 1.419, 6.02], [0.0, 0.0, 6.02], [-12.04, 0.0, 6.02], [-8.027, 0.0, 6.02], [-4.013, 0.0, 6.02], [-2.018, 2.876, 7.98], [-12.038, 4.258, 8.028], [-8.007, 4.228, 7.994], [-10.024, 2.884, 7.974], [-4.037, 4.257, 8.043], [-14.058, 2.838, 8.031], [-0.01, 4.245, 8.03], [-6.018, 2.792, 8.074], [-1.977, 1.499, 9.969], [-11.908, 5.765, 9.966], [-8.094, 5.624, 9.986], [-3.959, 5.712, 10.027], [-9.954, 1.607, 10.03], [-14.071, 1.367, 10.027], [-6.054, 1.357, 10.101], [-0.055, -0.08, 10.087], [-14.354, 4.928, 12.327], [-8.868, 2.305, 12.259], [-3.66, 4.721, 12.262], [-2.046, 2.463, 12.268], [-14.265, 2.27, 12.315], [-11.633, 2.34, 12.38], [-11.686, 4.982, 12.308], [-8.486, 4.918, 12.335], [-6.239, 2.307, 12.379], [-1.025, 4.859, 12.39], [-4.866, 3.539, 14.183], [-15.652, 3.536, 14.237], [-4.932, 0.707, 14.202], [-12.967, 0.75, 14.206], [-2.245, 0.709, 14.228], [-7.633, 0.8, 14.241], [-10.27, 3.679, 14.236], [-15.641, 0.717, 14.371], [-7.568, 3.634, 14.443], [-10.272, 0.831, 14.343], [-2.236, 3.559, 14.696], [-12.956, 3.597, 14.548], [-6.259, 5.047, 16.368], [-6.257, 2.159, 16.366], [-3.609, 2.094, 16.411], [-3.612, 5.045, 16.407], [-8.937, 5.055, 16.394], [-0.89, 2.123, 16.44], [-14.289, 2.148, 16.411], [-0.893, 5.05, 16.442], [-14.299, 5.013, 16.439], [-8.935, 2.189, 16.413], [-11.604, 5.045, 16.412], [-11.594, 2.17, 16.438], [-15.621, 0.757, 18.502], [-12.951, 3.589, 18.498], [-4.923, 0.748, 18.486], [-2.252, 3.598, 18.48], [-10.273, 0.758, 18.497], [-7.594, 3.588, 18.483], [-12.944, 0.754, 18.548], [-10.269, 3.597, 18.532], [-2.248, 0.757, 18.551], [-15.625, 3.593, 18.547], [-7.602, 0.753, 18.518], [-4.926, 3.586, 18.51], [-14.285, 2.174, 20.621], [-11.608, 5.008, 20.62], [-3.586, 2.175, 20.613], [-0.91, 5.008, 20.616], [-8.936, 2.176, 20.614], [-6.261, 5.004, 20.612], [-14.284, 5.013, 20.62], [-11.608, 2.177, 20.618], [-3.587, 5.005, 20.61], [-0.91, 2.174, 20.616], [-8.937, 5.014, 20.616], [-6.262, 2.168, 20.611], [-2.244, 0.753, 22.724], [-15.618, 3.59, 22.738], [-7.598, 0.748, 22.741], [-4.931, 3.587, 22.73], [-12.945, 0.758, 22.737], [-10.273, 3.601, 22.757], [-15.62, 0.754, 22.699], [-12.949, 3.595, 22.708], [-4.918, 0.753, 22.697], [-2.248, 3.592, 22.693], [-10.272, 0.758, 22.689], [-7.601, 3.587, 22.711]]}}, {"contact_face": "(001)", "contact_strains_percent": [5.0, -1.1], "area_angstrom2": 91.1, "formula": "Al71Ge105Ti24", "electron_barrier_eV": 0.46, "hole_barrier_eV": 0.2, "interface_energy_J_per_m2": 0.97, "k_mesh": [4, 2, 1], "largest_force_eV_per_angstrom": 0.055, "relaxation_settled": true, "thickest_mixed_layer_angstrom": 0.0, "contact_atoms": 95, "contact_atoms_over_3.6_angstrom_from_the_semiconductors": 68, "structure_from_the_learned_potential": {"lattice_angstrom": [[8.027, 0.0, 0.0], [0.0, 11.351, 0.0], [-1.011, 3.75, 43.363]], "species": ["Al", "Al", "Al", "Al", "Al", "Al", "Al", "Al", "Al", "Al", "Al", "Al", "Al", "Al", "Al", "Al", "Al", "Ti", "Ti", "Ti", "Ti", "Ge", "Ti", "Ti", "Ge", "Ge", "Ge", "Ge", "Ge", "Ge", "Ge", "Ge", "Ge", "Ge", "Ge", "Ge", "Ge", "Ge", "Ge", "Ge", "Ge", "Ge", "Ge", "Ge", "Ge", "Ge", "Ge", "Ge", "Ge", "Ge", "Ge", "Ge", "Ge", "Ge", "Ge", "Ge", "Ge", "Ge", "Ge", "Ge", "Ge", "Ge", "Ge", "Ge", "Ge", "Ge", "Ge", "Ge", "Ge", "Ge", "Ge", "Ge", "Ge", "Ge", "Ge", "Ge", "Ge", "Ge", "Ge", "Ge", "Ge", "Ge", "Ge", "Ge", "Ge", "Ge", "Ge", "Ge", "Ge", "Ge", "Ge", "Ge", "Ge", "Ge", "Ge", "Ge", "Ge", "Ge", "Ge", "Ge", "Ge", "Ge", "Ge", "Ge", "Ge", "Ge", "Ge", "Ge", "Ge", "Ge", "Ge", "Ge", "Ge", "Ge", "Ge", "Ge", "Ge", "Ge", "Ge", "Ge", "Ge", "Ge", "Ge", "Ge", "Ge", "Ge", "Ge", "Ge", "Al", "Al", "Al", "Al", "Al", "Al", "Al", "Al", "Al", "Al", "Al", "Al", "Ti", "Ti", "Ti", "Ti", "Al", "Al", "Ti", "Ti", "Al", "Al", "Al", "Al", "Al", "Al", "Al", "Al", "Al", "Al", "Al", "Al", "Al", "Al", "Al", "Al", "Ti", "Ti", "Ti", "Ti", "Ti", "Ti", "Al", "Al", "Al", "Al", "Al", "Al", "Al", "Al", "Al", "Al", "Al", "Al", "Al", "Al", "Al", "Al", "Al", "Al", "Ti", "Ti", "Ti", "Ti", "Ti", "Ti", "Al", "Al", "Al", "Al", "Al", "Al"], "cartesian_positions_angstrom": [[2.011, 11.174, -16.453], [6.024, 11.16, -16.439], [8.023, 1.7, -16.417], [4.028, 1.7, -16.419], [6.024, 3.571, -16.375], [2.011, 3.545, -16.36], [2.01, 7.368, -16.308], [4.021, 9.272, -16.339], [8.025, 9.272, -16.339], [0.01, 5.468, -16.304], [4.012, 5.468, -16.304], [6.023, 7.382, -16.284], [2.009, 9.364, -14.377], [6.024, 1.652, -14.35], [6.024, 5.436, -14.319], [2.011, 5.459, -14.303], [6.023, 9.454, -14.316], [3.929, 11.255, -14.314], [0.093, 11.256, -14.312], [0.051, 3.473, -14.186], [3.97, 3.472, -14.186], [2.01, 1.675, -14.056], [8.017, 7.343, -14.027], [4.03, 7.344, -14.027], [6.023, 3.179, -12.258], [8.029, 9.697, -12.246], [4.02, 9.698, -12.247], [4.042, 5.095, -12.191], [8.004, 5.094, -12.19], [2.01, 3.337, -12.116], [2.01, 7.892, -12.116], [6.024, 7.945, -12.085], [6.025, 1.489, -10.295], [2.012, 1.494, -10.277], [8.033, 11.324, -10.263], [4.017, 11.324, -10.264], [8.017, 5.703, -9.836], [4.023, 5.702, -9.836], [2.007, 7.072, -9.824], [6.02, 7.091, -9.81], [6.021, 2.73, -8.102], [2.007, 2.732, -8.092], [8.029, 10.04, -8.092], [4.011, 10.041, -8.092], [2.007, 8.623, -7.97], [8.026, 4.143, -7.982], [4.016, 4.143, -7.982], [6.02, 8.633, -7.958], [6.02, 7.095, -6.02], [6.02, 1.419, -6.02], [2.007, 7.095, -6.02], [2.007, 1.419, -6.02], [0.0, 0.0, -6.02], [0.0, 5.676, -6.02], [4.013, 0.0, -6.02], [4.013, 5.676, -6.02], [0.0, 9.932, -4.013], [0.0, 4.257, -4.013], [4.013, 9.932, -4.013], [4.013, 4.257, -4.013], [2.007, 2.838, -4.013], [2.007, 8.514, -4.013], [6.02, 2.838, -4.013], [6.02, 8.514, -4.013], [2.007, 1.419, -2.007], [2.007, 7.095, -2.007], [6.02, 1.419, -2.007], [6.02, 7.095, -2.007], [4.013, 5.676, -2.007], [4.013, 0.0, -2.007], [0.0, 5.676, -2.007], [0.0, 0.0, -2.007], [4.013, 4.257, 0.0], [4.013, 9.932, 0.0], [0.0, 4.257, 0.0], [0.0, 9.932, 0.0], [6.02, 8.514, 0.0], [6.02, 2.838, 0.0], [2.007, 8.514, 0.0], [2.007, 2.838, 0.0], [6.02, 7.095, 2.007], [6.02, 1.419, 2.007], [2.007, 7.095, 2.007], [2.007, 1.419, 2.007], [0.0, 0.0, 2.007], [0.0, 5.676, 2.007], [4.013, 0.0, 2.007], [4.013, 5.676, 2.007], [0.0, 9.932, 4.013], [0.0, 4.257, 4.013], [4.013, 9.932, 4.013], [4.013, 4.257, 4.013], [2.007, 2.838, 4.013], [2.007, 8.514, 4.013], [6.02, 2.838, 4.013], [6.02, 8.514, 4.013], [2.007, 1.419, 6.02], [2.007, 7.095, 6.02], [6.02, 1.419, 6.02], [6.02, 7.095, 6.02], [4.013, 5.676, 6.02], [4.013, 0.0, 6.02], [0.0, 5.676, 6.02], [0.0, 0.0, 6.02], [4.005, 9.933, 8.033], [4.016, 4.26, 8.034], [8.019, 9.933, 8.034], [8.03, 4.26, 8.034], [6.013, 2.836, 8.033], [2.0, 2.836, 8.034], [2.009, 8.509, 8.035], [6.022, 8.509, 8.035], [1.912, 1.407, 10.041], [5.925, 1.407, 10.041], [7.932, 11.352, 10.045], [3.919, 11.352, 10.045], [4.102, 5.679, 10.049], [0.089, 5.679, 10.049], [6.109, 7.087, 10.047], [2.096, 7.087, 10.048], [3.938, 4.31, 12.086], [7.951, 4.31, 12.086], [6.082, 2.762, 12.085], [2.068, 2.762, 12.085], [0.045, 10.01, 12.1], [4.058, 10.01, 12.1], [1.956, 8.43, 12.1], [5.969, 8.43, 12.1], [3.117, 5.475, 14.307], [7.131, 5.475, 14.307], [6.909, 1.629, 14.308], [2.895, 1.629, 14.308], [4.953, 11.092, 14.323], [0.94, 11.092, 14.323], [5.073, 7.358, 14.326], [1.06, 7.358, 14.326], [5.009, 3.551, 14.452], [0.995, 3.551, 14.452], [3.006, 9.227, 14.468], [7.02, 9.227, 14.468], [5.082, 5.472, 16.327], [1.068, 5.472, 16.327], [0.937, 1.634, 16.325], [4.95, 1.634, 16.325], [3.008, 3.554, 16.41], [7.021, 3.554, 16.41], [5.016, 9.227, 16.36], [1.002, 9.227, 16.36], [7.058, 7.334, 16.453], [2.97, 11.122, 16.451], [6.984, 11.122, 16.451], [3.045, 7.334, 16.453], [4.999, 11.121, 18.507], [5.029, 7.336, 18.511], [5.014, 3.553, 18.488], [0.986, 11.121, 18.507], [1.015, 7.336, 18.511], [1.001, 3.553, 18.488], [7.009, 1.666, 18.515], [7.02, 9.229, 18.538], [7.032, 5.439, 18.517], [2.996, 1.666, 18.515], [3.007, 9.229, 18.537], [3.019, 5.439, 18.517], [3.008, 3.55, 20.621], [3.005, 11.124, 20.627], [3.012, 7.337, 20.629], [7.022, 3.55, 20.621], [7.018, 11.124, 20.627], [7.026, 7.337, 20.629], [5.01, 1.66, 20.639], [5.014, 9.232, 20.65], [5.017, 5.443, 20.64], [0.997, 1.66, 20.639], [1.0, 9.233, 20.65], [1.003, 5.443, 20.642], [3.004, 1.646, 22.747], [3.005, 9.239, 22.754], [3.008, 5.45, 22.738], [7.018, 1.646, 22.747], [7.019, 9.238, 22.754], [7.019, 5.45, 22.738], [5.013, 3.543, 22.756], [5.012, 11.116, 22.78], [5.014, 7.351, 22.768], [0.999, 3.544, 22.758], [0.999, 11.117, 22.778], [1.001, 7.35, 22.768], [1.002, 5.459, 24.862], [1.001, 1.635, 24.896], [1.002, 9.243, 24.923], [5.015, 5.455, 24.855], [5.015, 1.635, 24.902], [5.015, 9.24, 24.931], [3.007, 3.543, 24.835], [3.008, 11.114, 24.901], [3.006, 7.354, 24.868], [7.019, 3.543, 24.836], [7.018, 11.114, 24.901], [7.021, 7.354, 24.869]]}, "structure_relaxed_in_r2scan": {"lattice_angstrom": [[8.027, 0.0, 0.0], [0.0, 11.351, 0.0], [-1.01, 3.736, 43.289]], "species": ["Al", "Al", "Al", "Al", "Al", "Al", "Al", "Al", "Al", "Al", "Al", "Al", "Al", "Al", "Al", "Al", "Al", "Ti", "Ti", "Ti", "Ti", "Ge", "Ti", "Ti", "Ge", "Ge", "Ge", "Ge", "Ge", "Ge", "Ge", "Ge", "Ge", "Ge", "Ge", "Ge", "Ge", "Ge", "Ge", "Ge", "Ge", "Ge", "Ge", "Ge", "Ge", "Ge", "Ge", "Ge", "Ge", "Ge", "Ge", "Ge", "Ge", "Ge", "Ge", "Ge", "Ge", "Ge", "Ge", "Ge", "Ge", "Ge", "Ge", "Ge", "Ge", "Ge", "Ge", "Ge", "Ge", "Ge", "Ge", "Ge", "Ge", "Ge", "Ge", "Ge", "Ge", "Ge", "Ge", "Ge", "Ge", "Ge", "Ge", "Ge", "Ge", "Ge", "Ge", "Ge", "Ge", "Ge", "Ge", "Ge", "Ge", "Ge", "Ge", "Ge", "Ge", "Ge", "Ge", "Ge", "Ge", "Ge", "Ge", "Ge", "Ge", "Ge", "Ge", "Ge", "Ge", "Ge", "Ge", "Ge", "Ge", "Ge", "Ge", "Ge", "Ge", "Ge", "Ge", "Ge", "Ge", "Ge", "Ge", "Ge", "Ge", "Ge", "Ge", "Ge", "Al", "Al", "Al", "Al", "Al", "Al", "Al", "Al", "Al", "Al", "Al", "Al", "Ti", "Ti", "Ti", "Ti", "Al", "Al", "Ti", "Ti", "Al", "Al", "Al", "Al", "Al", "Al", "Al", "Al", "Al", "Al", "Al", "Al", "Al", "Al", "Al", "Al", "Ti", "Ti", "Ti", "Ti", "Ti", "Ti", "Al", "Al", "Al", "Al", "Al", "Al", "Al", "Al", "Al", "Al", "Al", "Al", "Al", "Al", "Al", "Al", "Al", "Al", "Ti", "Ti", "Ti", "Ti", "Ti", "Ti", "Al", "Al", "Al", "Al", "Al", "Al"], "cartesian_positions_angstrom": [[2.009, 11.204, -16.396], [6.022, 11.181, -16.4], [8.018, 1.707, -16.396], [4.027, 1.708, -16.396], [6.022, 3.564, -16.365], [2.01, 3.538, -16.342], [2.009, 7.389, -16.275], [4.022, 9.285, -16.289], [8.023, 9.285, -16.289], [0.012, 5.477, -16.285], [4.007, 5.477, -16.285], [6.022, 7.401, -16.25], [2.009, 9.393, -14.352], [6.022, 1.676, -14.346], [6.022, 5.432, -14.348], [2.009, 5.467, -14.314], [6.022, 9.48, -14.299], [3.925, 11.312, -14.256], [0.094, 11.312, -14.256], [0.056, 3.471, -14.173], [3.962, 3.471, -14.173], [2.009, 1.692, -14.008], [8.01, 7.362, -13.987], [4.037, 7.362, -13.987], [6.02, 3.158, -12.253], [8.029, 9.689, -12.242], [4.012, 9.69, -12.242], [4.031, 5.116, -12.185], [8.014, 5.116, -12.185], [2.009, 3.382, -12.073], [2.008, 7.869, -12.097], [6.021, 7.947, -12.063], [6.021, 1.473, -10.306], [2.008, 1.49, -10.293], [8.032, 11.326, -10.251], [4.01, 11.326, -10.251], [8.014, 5.695, -9.817], [4.027, 5.695, -9.817], [2.007, 7.053, -9.812], [6.021, 7.082, -9.798], [6.021, 2.714, -8.104], [2.007, 2.721, -8.095], [8.031, 10.036, -8.088], [4.01, 10.036, -8.087], [2.007, 8.616, -7.975], [8.024, 4.132, -7.977], [4.017, 4.132, -7.977], [6.021, 8.631, -7.96], [6.02, 7.095, -6.02], [6.02, 1.419, -6.02], [2.007, 7.095, -6.02], [2.007, 1.419, -6.02], [0.0, 0.0, -6.02], [0.0, 5.676, -6.02], [4.013, 0.0, -6.02], [4.013, 5.676, -6.02], [0.0, 9.932, -4.013], [0.0, 4.257, -4.013], [4.013, 9.932, -4.013], [4.013, 4.257, -4.013], [2.007, 2.838, -4.013], [2.007, 8.514, -4.013], [6.02, 2.838, -4.013], [6.02, 8.514, -4.013], [2.007, 1.419, -2.007], [2.007, 7.095, -2.007], [6.02, 1.419, -2.007], [6.02, 7.095, -2.007], [4.013, 5.676, -2.007], [4.013, 0.0, -2.007], [0.0, 5.676, -2.007], [0.0, 0.0, -2.007], [4.013, 4.257, 0.0], [4.013, 9.932, 0.0], [0.0, 4.257, 0.0], [0.0, 9.932, 0.0], [6.02, 8.514, 0.0], [6.02, 2.838, 0.0], [2.007, 8.514, 0.0], [2.007, 2.838, 0.0], [6.02, 7.095, 2.007], [6.02, 1.419, 2.007], [2.007, 7.095, 2.007], [2.007, 1.419, 2.007], [0.0, 0.0, 2.007], [0.0, 5.676, 2.007], [4.013, 0.0, 2.007], [4.013, 5.676, 2.007], [0.0, 9.932, 4.013], [0.0, 4.257, 4.013], [4.013, 9.932, 4.013], [4.013, 4.257, 4.013], [2.007, 2.838, 4.013], [2.007, 8.514, 4.013], [6.02, 2.838, 4.013], [6.02, 8.514, 4.013], [2.007, 1.419, 6.02], [2.007, 7.095, 6.02], [6.02, 1.419, 6.02], [6.02, 7.095, 6.02], [4.013, 5.676, 6.02], [4.013, 0.0, 6.02], [0.0, 5.676, 6.02], [0.0, 0.0, 6.02], [4.005, 9.931, 8.033], [4.018, 4.26, 8.035], [8.019, 9.931, 8.033], [8.031, 4.26, 8.035], [6.011, 2.836, 8.035], [1.998, 2.836, 8.035], [2.011, 8.514, 8.033], [6.024, 8.514, 8.033], [1.887, 1.41, 10.039], [5.9, 1.41, 10.039], [7.909, 11.349, 10.042], [3.896, 11.348, 10.042], [4.127, 5.686, 10.039], [0.114, 5.686, 10.04], [6.131, 7.098, 10.044], [2.118, 7.098, 10.044], [3.924, 4.344, 12.086], [7.938, 4.343, 12.086], [6.101, 2.752, 12.086], [2.088, 2.752, 12.086], [0.042, 10.025, 12.11], [4.056, 10.025, 12.11], [1.957, 8.423, 12.111], [5.97, 8.423, 12.111], [3.136, 5.491, 14.323], [7.149, 5.491, 14.323], [6.887, 1.612, 14.323], [2.874, 1.612, 14.323], [4.932, 11.088, 14.346], [0.918, 11.088, 14.346], [5.091, 7.365, 14.346], [1.078, 7.365, 14.347], [5.012, 3.552, 14.436], [0.999, 3.552, 14.436], [3.005, 9.228, 14.509], [7.019, 9.228, 14.509], [5.083, 5.457, 16.315], [1.069, 5.456, 16.316], [0.928, 1.648, 16.316], [4.942, 1.648, 16.317], [3.006, 3.552, 16.393], [7.018, 3.551, 16.394], [5.012, 9.228, 16.375], [0.998, 9.229, 16.375], [7.056, 7.327, 16.468], [2.969, 11.129, 16.466], [6.981, 11.129, 16.466], [3.043, 7.327, 16.468], [4.992, 11.123, 18.497], [5.032, 7.333, 18.497], [5.012, 3.553, 18.483], [0.979, 11.123, 18.496], [1.019, 7.333, 18.496], [0.999, 3.554, 18.483], [7.007, 1.677, 18.504], [7.018, 9.23, 18.527], [7.03, 5.426, 18.503], [2.994, 1.677, 18.504], [3.005, 9.23, 18.527], [3.016, 5.426, 18.503], [3.005, 3.55, 20.603], [2.997, 11.12, 20.612], [3.013, 7.34, 20.611], [7.02, 3.55, 20.603], [7.012, 11.12, 20.612], [7.027, 7.34, 20.611], [5.007, 1.658, 20.632], [5.012, 9.232, 20.643], [5.018, 5.443, 20.63], [0.994, 1.657, 20.631], [0.999, 9.231, 20.641], [1.005, 5.443, 20.629], [3.004, 1.643, 22.73], [3.005, 9.239, 22.749], [3.01, 5.445, 22.716], [7.016, 1.643, 22.73], [7.019, 9.239, 22.749], [7.02, 5.445, 22.716], [5.012, 3.541, 22.729], [5.011, 11.119, 22.761], [5.014, 7.346, 22.743], [0.999, 3.542, 22.733], [0.998, 11.121, 22.761], [1.0, 7.344, 22.744], [1.0, 5.442, 24.834], [0.998, 1.641, 24.883], [0.999, 9.244, 24.892], [5.013, 5.44, 24.828], [5.012, 1.638, 24.882], [5.012, 9.242, 24.897], [3.006, 3.538, 24.8], [3.007, 11.118, 24.878], [3.003, 7.342, 24.825], [7.019, 3.538, 24.8], [7.016, 11.118, 24.878], [7.023, 7.341, 24.825]]}}, {"contact_face": "(110)", "contact_strains_percent": [5.0, -6.3], "area_angstrom2": 45.6, "formula": "Al32Ge52Ti12", "electron_barrier_eV": 0.51, "hole_barrier_eV": 0.14, "interface_energy_J_per_m2": 0.9, "k_mesh": [6, 4, 1], "largest_force_eV_per_angstrom": 0.06, "relaxation_settled": true, "thickest_mixed_layer_angstrom": 0.0, "contact_atoms": 44, "contact_atoms_over_3.6_angstrom_from_the_semiconductors": 28, "structure_from_the_learned_potential": {"lattice_angstrom": [[0.0, 5.676, 0.0], [-8.027, 0.0, 0.0], [-2.01, -0.029, 41.007]], "species": ["Al", "Al", "Ti", "Ti", "Al", "Al", "Al", "Al", "Ti", "Al", "Ti", "Al", "Ge", "Ge", "Ge", "Ge", "Ge", "Ge", "Ge", "Ge", "Ge", "Ge", "Ge", "Ge", "Ge", "Ge", "Ge", "Ge", "Ge", "Ge", "Ge", "Ge", "Ge", "Ge", "Ge", "Ge", "Ge", "Ge", "Ge", "Ge", "Ge", "Ge", "Ge", "Ge", "Ge", "Ge", "Ge", "Ge", "Ge", "Ge", "Ge", "Ge", "Ge", "Ge", "Ge", "Ge", "Ge", "Ge", "Ge", "Ge", "Ge", "Ge", "Ge", "Ge", "Al", "Ti", "Al", "Ti", "Al", "Al", "Al", "Al", "Ti", "Ti", "Al", "Al", "Al", "Al", "Al", "Al", "Ti", "Ti", "Al", "Al", "Al", "Al", "Al", "Al", "Ti", "Ti", "Al", "Al", "Al", "Al", "Al", "Al"], "cartesian_positions_angstrom": [[-4.014, 5.593, -17.422], [-0.002, 2.761, -17.383], [-4.018, 2.772, -17.446], [-0.004, 5.598, -17.404], [-2.017, 1.363, -16.124], [-6.015, 1.366, -16.122], [-2.003, 4.162, -16.032], [-6.033, 4.166, -16.03], [-4.016, 5.587, -14.689], [-4.018, 2.753, -14.64], [-0.005, 2.676, -14.58], [-0.009, 5.534, -14.559], [-2.06, 1.16, -13.584], [-5.98, 1.156, -13.584], [-4.007, 4.408, -12.32], [0.005, 4.332, -12.22], [-5.994, 2.946, -11.929], [-2.022, 2.945, -11.927], [-4.01, -0.008, -10.123], [0.005, 0.014, -10.116], [-6.01, 1.428, -10.003], [-2.008, 1.427, -10.001], [-4.012, 4.282, -8.066], [0.001, 4.271, -8.066], [-6.017, 2.849, -8.01], [-2.008, 2.849, -8.009], [-6.02, 1.419, -6.02], [-2.007, 1.419, -6.02], [-4.013, 0.0, -6.02], [0.0, 0.0, -6.02], [-4.013, 4.257, -4.013], [0.0, 4.257, -4.013], [-2.007, 2.838, -4.013], [-6.02, 2.838, -4.013], [-2.007, 1.419, -2.007], [-6.02, 1.419, -2.007], [0.0, 0.0, -2.007], [-4.013, 0.0, -2.007], [0.0, 4.257, 0.0], [-4.013, 4.257, 0.0], [-6.02, 2.838, 0.0], [-2.007, 2.838, 0.0], [-6.02, 1.419, 2.007], [-2.007, 1.419, 2.007], [-4.013, 0.0, 2.007], [0.0, 0.0, 2.007], [-4.013, 4.257, 4.013], [0.0, 4.257, 4.013], [-2.007, 2.838, 4.013], [-6.02, 2.838, 4.013], [-2.007, 1.419, 6.02], [-6.02, 1.419, 6.02], [0.0, 0.0, 6.02], [-4.013, 0.0, 6.02], [-4.021, 4.236, 7.995], [0.004, 4.238, 7.997], [-6.023, 2.798, 8.088], [-2.008, 2.823, 8.087], [-4.034, 0.084, 9.913], [-8.005, 0.081, 9.919], [-2.006, 1.469, 10.193], [-6.019, 1.55, 10.292], [-7.995, 3.948, 11.556], [-4.077, 3.964, 11.558], [-2.029, 2.668, 12.534], [-2.017, 5.486, 12.552], [-6.039, 5.56, 12.608], [-6.029, 2.718, 12.667], [-0.02, 1.298, 13.996], [-4.018, 1.291, 14.0], [-0.002, 4.173, 14.095], [-4.029, 4.172, 14.096], [-2.016, 2.73, 15.38], [-6.03, 5.58, 15.42], [-2.013, 5.569, 15.357], [-6.026, 2.725, 15.396], [-0.011, 4.154, 16.777], [-4.014, 1.314, 16.739], [-0.016, 1.313, 16.741], [-4.019, 4.152, 16.779], [-2.015, 5.57, 18.117], [-6.028, 2.732, 18.12], [-6.023, 5.574, 18.13], [-2.01, 2.729, 18.122], [-0.01, 1.315, 19.48], [-4.018, 4.153, 19.495], [-0.01, 4.152, 19.496], [-4.018, 1.314, 19.482], [-2.014, 2.732, 20.864], [-6.027, 5.57, 20.861], [-6.023, 2.736, 20.851], [-2.01, 5.567, 20.86], [-0.014, 4.152, 22.235], [-4.017, 1.315, 22.197], [-0.009, 1.315, 22.2], [-4.013, 4.152, 22.237]]}, "structure_relaxed_in_r2scan": {"lattice_angstrom": [[0.0, 5.676, 0.0], [-8.027, 0.0, 0.0], [-2.01, -0.038, 40.929]], "species": ["Al", "Al", "Ti", "Ti", "Al", "Al", "Al", "Al", "Ti", "Al", "Ti", "Al", "Ge", "Ge", "Ge", "Ge", "Ge", "Ge", "Ge", "Ge", "Ge", "Ge", "Ge", "Ge", "Ge", "Ge", "Ge", "Ge", "Ge", "Ge", "Ge", "Ge", "Ge", "Ge", "Ge", "Ge", "Ge", "Ge", "Ge", "Ge", "Ge", "Ge", "Ge", "Ge", "Ge", "Ge", "Ge", "Ge", "Ge", "Ge", "Ge", "Ge", "Ge", "Ge", "Ge", "Ge", "Ge", "Ge", "Ge", "Ge", "Ge", "Ge", "Ge", "Ge", "Al", "Ti", "Al", "Ti", "Al", "Al", "Al", "Al", "Ti", "Ti", "Al", "Al", "Al", "Al", "Al", "Al", "Ti", "Ti", "Al", "Al", "Al", "Al", "Al", "Al", "Ti", "Ti", "Al", "Al", "Al", "Al", "Al", "Al"], "cartesian_positions_angstrom": [[-4.014, 5.616, -17.378], [-0.001, 2.767, -17.342], [-4.015, 2.788, -17.416], [-0.002, 5.59, -17.354], [-2.0, 1.383, -16.091], [-6.03, 1.382, -16.091], [-2.006, 4.17, -16.002], [-6.024, 4.171, -16.001], [-4.014, 5.611, -14.664], [-4.016, 2.785, -14.671], [-0.001, 2.682, -14.496], [-0.004, 5.55, -14.555], [-2.068, 1.128, -13.562], [-5.963, 1.127, -13.562], [-4.014, 4.414, -12.314], [0.0, 4.34, -12.222], [-5.993, 2.943, -11.935], [-2.034, 2.944, -11.936], [-4.013, -0.01, -10.125], [-0.001, 0.014, -10.104], [-6.017, 1.425, -10.008], [-2.01, 1.426, -10.009], [-4.014, 4.277, -8.068], [-0.0, 4.257, -8.064], [-6.019, 2.844, -8.011], [-2.009, 2.844, -8.012], [-6.02, 1.419, -6.02], [-2.007, 1.419, -6.02], [-4.013, 0.0, -6.02], [0.0, 0.0, -6.02], [-4.013, 4.257, -4.013], [0.0, 4.257, -4.013], [-2.007, 2.838, -4.013], [-6.02, 2.838, -4.013], [-2.007, 1.419, -2.007], [-6.02, 1.419, -2.007], [0.0, 0.0, -2.007], [-4.013, 0.0, -2.007], [0.0, 4.257, 0.0], [-4.013, 4.257, 0.0], [-6.02, 2.838, 0.0], [-2.007, 2.838, 0.0], [-6.02, 1.419, 2.007], [-2.007, 1.419, 2.007], [-4.013, 0.0, 2.007], [0.0, 0.0, 2.007], [-4.013, 4.257, 4.013], [0.0, 4.257, 4.013], [-2.007, 2.838, 4.013], [-6.02, 2.838, 4.013], [-2.007, 1.419, 6.02], [-6.02, 1.419, 6.02], [0.0, 0.0, 6.02], [-4.013, 0.0, 6.02], [-4.02, 4.24, 8.002], [0.003, 4.24, 8.002], [-6.022, 2.799, 8.092], [-2.009, 2.831, 8.079], [-4.044, 0.084, 9.927], [-8.003, 0.081, 9.928], [-2.01, 1.481, 10.201], [-6.025, 1.556, 10.293], [-7.974, 3.935, 11.55], [-4.08, 3.94, 11.55], [-2.017, 2.682, 12.542], [-2.011, 5.492, 12.485], [-6.028, 5.593, 12.657], [-6.024, 2.742, 12.651], [-0.009, 1.302, 13.992], [-4.016, 1.3, 13.992], [-0.014, 4.187, 14.081], [-4.011, 4.188, 14.082], [-2.013, 2.72, 15.348], [-6.026, 5.591, 15.409], [-2.011, 5.572, 15.335], [-6.025, 2.745, 15.37], [-0.01, 4.158, 16.758], [-4.009, 1.318, 16.725], [-0.015, 1.318, 16.724], [-4.014, 4.158, 16.758], [-2.013, 5.567, 18.087], [-6.026, 2.744, 18.083], [-6.025, 5.581, 18.114], [-2.012, 2.73, 18.1], [-0.01, 1.318, 19.457], [-4.014, 4.156, 19.47], [-0.01, 4.156, 19.47], [-4.014, 1.318, 19.457], [-2.012, 2.728, 20.839], [-6.025, 5.581, 20.842], [-6.025, 2.742, 20.812], [-2.011, 5.567, 20.827], [-0.015, 4.154, 22.201], [-4.014, 1.318, 22.168], [-0.01, 1.318, 22.168], [-4.009, 4.153, 22.201]]}}, {"contact_face": "(112)", "contact_strains_percent": [5.7, 5.0], "area_angstrom2": 91.1, "formula": "Al54Ge104Ti18", "electron_barrier_eV": 0.46, "hole_barrier_eV": 0.19, "interface_energy_J_per_m2": 0.92, "k_mesh": [6, 2, 1], "largest_force_eV_per_angstrom": 0.081, "relaxation_settled": true, "thickest_mixed_layer_angstrom": 0.0, "contact_atoms": 72, "contact_atoms_over_3.6_angstrom_from_the_semiconductors": 48, "structure_from_the_learned_potential": {"lattice_angstrom": [[0.0, 5.676, 0.0], [-16.053, 0.0, 0.0], [-0.493, 2.741, 39.831]], "species": ["Al", "Al", "Al", "Al", "Al", "Al", "Al", "Al", "Al", "Ti", "Ti", "Ti", "Al", "Al", "Al", "Al", "Al", "Al", "Ti", "Ti", "Al", "Ti", "Al", "Al", "Ge", "Ge", "Ge", "Ge", "Ge", "Ge", "Ge", "Ge", "Ge", "Ge", "Ge", "Ge", "Ge", "Ge", "Ge", "Ge", "Ge", "Ge", "Ge", "Ge", "Ge", "Ge", "Ge", "Ge", "Ge", "Ge", "Ge", "Ge", "Ge", "Ge", "Ge", "Ge", "Ge", "Ge", "Ge", "Ge", "Ge", "Ge", "Ge", "Ge", "Ge", "Ge", "Ge", "Ge", "Ge", "Ge", "Ge", "Ge", "Ge", "Ge", "Ge", "Ge", "Ge", "Ge", "Ge", "Ge", "Ge", "Ge", "Ge", "Ge", "Ge", "Ge", "Ge", "Ge", "Ge", "Ge", "Ge", "Ge", "Ge", "Ge", "Ge", "Ge", "Ge", "Ge", "Ge", "Ge", "Ge", "Ge", "Ge", "Ge", "Ge", "Ge", "Ge", "Ge", "Ge", "Ge", "Ge", "Ge", "Ge", "Ge", "Ge", "Ge", "Ge", "Ge", "Ge", "Ge", "Ge", "Ge", "Ge", "Ge", "Ge", "Ge", "Ge", "Ge", "Al", "Al", "Ti", "Al", "Ti", "Ti", "Al", "Al", "Al", "Al", "Al", "Al", "Ti", "Ti", "Ti", "Al", "Al", "Al", "Al", "Al", "Al", "Al", "Al", "Al", "Al", "Al", "Al", "Al", "Al", "Al", "Al", "Al", "Al", "Ti", "Ti", "Ti", "Al", "Al", "Al", "Al", "Al", "Al", "Al", "Al", "Al", "Ti", "Ti", "Ti"], "cartesian_positions_angstrom": [[-13.856, 5.008, -16.604], [-13.859, 2.219, -16.598], [-0.458, 3.602, -16.622], [-11.161, 3.664, -16.617], [-3.136, 2.15, -16.563], [-3.158, 4.939, -16.56], [-8.508, 5.008, -16.542], [-8.525, 2.221, -16.533], [-5.799, 3.518, -16.562], [-0.417, 0.77, -16.496], [-11.146, 0.814, -16.477], [-5.778, 0.682, -16.44], [-12.292, 2.281, -14.448], [-1.517, 4.994, -14.413], [-1.59, 2.128, -14.389], [-12.316, 5.124, -14.39], [-6.984, 4.949, -14.362], [-6.888, 2.091, -14.356], [-15.006, 3.63, -14.38], [-9.731, 3.705, -14.291], [-14.815, 0.757, -14.296], [-4.26, 3.446, -14.276], [-4.104, 0.618, -14.246], [-9.543, 0.868, -14.244], [-14.022, 2.642, -12.211], [-0.069, 4.455, -12.174], [-11.95, 4.133, -12.106], [-7.999, 4.268, -12.099], [-2.076, 2.961, -12.068], [-5.998, 2.799, -12.071], [-9.956, 2.569, -12.057], [-4.095, 4.523, -12.027], [-14.029, 1.4, -10.096], [-12.025, 5.623, -10.091], [-0.011, 0.042, -10.084], [-2.025, 1.477, -10.076], [-8.015, 5.654, -10.062], [-6.02, 1.429, -10.035], [-10.02, 1.363, -9.969], [-4.014, 0.052, -9.943], [-14.044, 2.83, -8.064], [-16.049, 4.277, -8.062], [-1.99, 2.836, -8.03], [-12.047, 4.266, -8.038], [-8.019, 4.265, -8.034], [-6.031, 2.832, -8.023], [-10.034, 2.856, -8.014], [-4.01, 4.229, -8.001], [-14.047, 1.419, -6.02], [-10.033, 1.419, -6.02], [-6.02, 1.419, -6.02], [-2.007, 1.419, -6.02], [-12.04, 0.0, -6.02], [-8.027, 0.0, -6.02], [-4.013, 0.0, -6.02], [0.0, 0.0, -6.02], [-12.04, 4.257, -4.013], [-8.027, 4.257, -4.013], [-4.013, 4.257, -4.013], [0.0, 4.257, -4.013], [-10.033, 2.838, -4.013], [-6.02, 2.838, -4.013], [-2.007, 2.838, -4.013], [-14.047, 2.838, -4.013], [-10.033, 1.419, -2.007], [-6.02, 1.419, -2.007], [-2.007, 1.419, -2.007], [-14.047, 1.419, -2.007], [-8.027, 0.0, -2.007], [-4.013, 0.0, -2.007], [0.0, 0.0, -2.007], [-12.04, 0.0, -2.007], [-8.027, 4.257, 0.0], [-4.013, 4.257, 0.0], [0.0, 4.257, 0.0], [-12.04, 4.257, 0.0], [-6.02, 2.838, 0.0], [-2.007, 2.838, 0.0], [-14.047, 2.838, 0.0], [-10.033, 2.838, 0.0], [-6.02, 1.419, 2.007], [-2.007, 1.419, 2.007], [-14.047, 1.419, 2.007], [-10.033, 1.419, 2.007], [-4.013, 0.0, 2.007], [0.0, 0.0, 2.007], [-12.04, 0.0, 2.007], [-8.027, 0.0, 2.007], [-4.013, 4.257, 4.013], [0.0, 4.257, 4.013], [-12.04, 4.257, 4.013], [-8.027, 4.257, 4.013], [-2.007, 2.838, 4.013], [-14.047, 2.838, 4.013], [-10.033, 2.838, 4.013], [-6.02, 2.838, 4.013], [-2.007, 1.419, 6.02], [-14.047, 1.419, 6.02], [-10.033, 1.419, 6.02], [-6.02, 1.419, 6.02], [0.0, 0.0, 6.02], [-12.04, 0.0, 6.02], [-8.027, 0.0, 6.02], [-4.013, 0.0, 6.02], [-2.011, 2.867, 7.998], [-12.039, 4.24, 8.015], [-16.042, 4.262, 8.023], [-4.03, 4.261, 8.033], [-14.054, 2.832, 8.031], [-10.025, 2.831, 8.036], [-8.028, 4.267, 8.068], [-6.024, 2.818, 8.062], [-2.006, 1.367, 9.935], [-12.053, 0.063, 9.969], [0.002, 5.671, 10.031], [-14.058, 1.446, 10.059], [-3.994, 5.621, 10.08], [-6.007, 1.38, 10.086], [-10.05, 1.482, 10.094], [-8.046, 0.028, 10.099], [-1.912, 2.573, 12.016], [-12.121, 4.529, 12.055], [-0.027, 4.294, 12.063], [-3.932, 4.125, 12.066], [-14.074, 2.836, 12.091], [-10.129, 2.974, 12.111], [-5.946, 2.643, 12.172], [-8.045, 4.453, 12.211], [-1.911, 0.797, 14.228], [-12.525, 0.548, 14.233], [-1.771, 3.646, 14.27], [-7.263, 0.651, 14.284], [-12.351, 3.381, 14.285], [-7.074, 3.454, 14.376], [-15.191, 5.002, 14.347], [-15.099, 2.135, 14.352], [-9.769, 1.956, 14.38], [-4.441, 4.97, 14.381], [-4.514, 2.094, 14.404], [-9.792, 4.81, 14.443], [-0.247, 0.73, 16.432], [-10.934, 0.595, 16.472], [-5.611, 0.642, 16.488], [-0.222, 3.569, 16.55], [-13.559, 4.87, 16.521], [-13.579, 2.082, 16.531], [-2.874, 2.149, 16.546], [-2.898, 4.94, 16.55], [-8.226, 4.869, 16.586], [-10.913, 3.42, 16.605], [-5.564, 3.484, 16.613], [-8.232, 2.079, 16.591], [-1.351, 2.072, 18.769], [-6.707, 2.048, 18.819], [-12.058, 2.042, 18.791], [-4.059, 0.664, 18.77], [-9.401, 0.643, 18.787], [-14.758, 0.664, 18.736], [-1.359, 4.952, 18.776], [-6.708, 4.932, 18.822], [-12.057, 4.928, 18.781], [-14.714, 3.502, 18.772], [-4.01, 3.502, 18.812], [-9.361, 3.484, 18.828], [-15.871, 4.898, 20.997], [-5.167, 4.879, 21.041], [-10.522, 4.901, 21.039], [-2.455, 3.488, 21.048], [-7.807, 3.487, 21.083], [-13.164, 3.507, 21.034], [-15.872, 2.105, 21.0], [-5.174, 2.082, 21.049], [-10.521, 2.112, 21.029], [-13.211, 0.668, 20.994], [-2.509, 0.651, 21.009], [-7.858, 0.65, 21.051]]}, "structure_relaxed_in_r2scan": {"lattice_angstrom": [[0.0, 5.676, 0.0], [-16.053, 0.0, 0.0], [-0.437, 2.739, 39.785]], "species": ["Al", "Al", "Al", "Al", "Al", "Al", "Al", "Al", "Al", "Ti", "Ti", "Ti", "Al", "Al", "Al", "Al", "Al", "Al", "Ti", "Ti", "Al", "Ti", "Al", "Al", "Ge", "Ge", "Ge", "Ge", "Ge", "Ge", "Ge", "Ge", "Ge", "Ge", "Ge", "Ge", "Ge", "Ge", "Ge", "Ge", "Ge", "Ge", "Ge", "Ge", "Ge", "Ge", "Ge", "Ge", "Ge", "Ge", "Ge", "Ge", "Ge", "Ge", "Ge", "Ge", "Ge", "Ge", "Ge", "Ge", "Ge", "Ge", "Ge", "Ge", "Ge", "Ge", "Ge", "Ge", "Ge", "Ge", "Ge", "Ge", "Ge", "Ge", "Ge", "Ge", "Ge", "Ge", "Ge", "Ge", "Ge", "Ge", "Ge", "Ge", "Ge", "Ge", "Ge", "Ge", "Ge", "Ge", "Ge", "Ge", "Ge", "Ge", "Ge", "Ge", "Ge", "Ge", "Ge", "Ge", "Ge", "Ge", "Ge", "Ge", "Ge", "Ge", "Ge", "Ge", "Ge", "Ge", "Ge", "Ge", "Ge", "Ge", "Ge", "Ge", "Ge", "Ge", "Ge", "Ge", "Ge", "Ge", "Ge", "Ge", "Ge", "Ge", "Ge", "Ge", "Al", "Al", "Ti", "Al", "Ti", "Ti", "Al", "Al", "Al", "Al", "Al", "Al", "Ti", "Ti", "Ti", "Al", "Al", "Al", "Al", "Al", "Al", "Al", "Al", "Al", "Al", "Al", "Al", "Al", "Al", "Al", "Al", "Al", "Al", "Ti", "Ti", "Ti", "Al", "Al", "Al", "Al", "Al", "Al", "Al", "Al", "Al", "Ti", "Ti", "Ti"], "cartesian_positions_angstrom": [[-13.866, 5.006, -16.604], [-13.886, 2.197, -16.596], [-0.451, 3.608, -16.591], [-11.15, 3.68, -16.599], [-3.142, 2.129, -16.536], [-3.153, 4.946, -16.539], [-8.542, 5.038, -16.511], [-8.537, 2.231, -16.5], [-5.778, 3.509, -16.511], [-0.414, 0.77, -16.5], [-11.17, 0.839, -16.493], [-5.786, 0.663, -16.44], [-12.308, 2.328, -14.465], [-1.479, 4.99, -14.395], [-1.576, 2.117, -14.385], [-12.3, 5.152, -14.393], [-6.996, 4.92, -14.344], [-6.822, 2.06, -14.328], [-14.976, 3.632, -14.359], [-9.738, 3.741, -14.28], [-14.786, 0.768, -14.289], [-4.215, 3.418, -14.252], [-4.078, 0.585, -14.216], [-9.504, 0.894, -14.239], [-14.054, 2.679, -12.157], [-0.093, 4.478, -12.147], [-11.941, 4.15, -12.112], [-7.97, 4.242, -12.059], [-2.068, 2.952, -12.063], [-5.993, 2.75, -12.044], [-9.928, 2.606, -12.034], [-4.115, 4.47, -11.994], [-14.04, 1.408, -10.059], [-12.037, 5.633, -10.086], [-0.016, 0.052, -10.054], [-2.038, 1.462, -10.068], [-8.017, 5.645, -10.047], [-6.02, 1.404, -10.008], [-10.018, 1.356, -9.969], [-4.019, 0.03, -9.929], [-14.042, 2.845, -8.046], [-16.056, 4.272, -8.053], [-1.994, 2.834, -8.028], [-12.045, 4.266, -8.038], [-8.021, 4.256, -8.027], [-6.031, 2.83, -8.018], [-10.039, 2.853, -8.018], [-4.01, 4.219, -7.993], [-14.047, 1.419, -6.02], [-10.033, 1.419, -6.02], [-6.02, 1.419, -6.02], [-2.007, 1.419, -6.02], [-12.04, 0.0, -6.02], [-8.027, 0.0, -6.02], [-4.013, 0.0, -6.02], [0.0, 0.0, -6.02], [-12.04, 4.257, -4.013], [-8.027, 4.257, -4.013], [-4.013, 4.257, -4.013], [0.0, 4.257, -4.013], [-10.033, 2.838, -4.013], [-6.02, 2.838, -4.013], [-2.007, 2.838, -4.013], [-14.047, 2.838, -4.013], [-10.033, 1.419, -2.007], [-6.02, 1.419, -2.007], [-2.007, 1.419, -2.007], [-14.047, 1.419, -2.007], [-8.027, 0.0, -2.007], [-4.013, 0.0, -2.007], [0.0, 0.0, -2.007], [-12.04, 0.0, -2.007], [-8.027, 4.257, 0.0], [-4.013, 4.257, 0.0], [0.0, 4.257, 0.0], [-12.04, 4.257, 0.0], [-6.02, 2.838, 0.0], [-2.007, 2.838, 0.0], [-14.047, 2.838, 0.0], [-10.033, 2.838, 0.0], [-6.02, 1.419, 2.007], [-2.007, 1.419, 2.007], [-14.047, 1.419, 2.007], [-10.033, 1.419, 2.007], [-4.013, 0.0, 2.007], [0.0, 0.0, 2.007], [-12.04, 0.0, 2.007], [-8.027, 0.0, 2.007], [-4.013, 4.257, 4.013], [0.0, 4.257, 4.013], [-12.04, 4.257, 4.013], [-8.027, 4.257, 4.013], [-2.007, 2.838, 4.013], [-14.047, 2.838, 4.013], [-10.033, 2.838, 4.013], [-6.02, 2.838, 4.013], [-2.007, 1.419, 6.02], [-14.047, 1.419, 6.02], [-10.033, 1.419, 6.02], [-6.02, 1.419, 6.02], [0.0, 0.0, 6.02], [-12.04, 0.0, 6.02], [-8.027, 0.0, 6.02], [-4.013, 0.0, 6.02], [-2.01, 2.876, 7.993], [-12.035, 4.242, 8.02], [-16.042, 4.266, 8.019], [-4.026, 4.261, 8.028], [-14.052, 2.839, 8.028], [-10.028, 2.829, 8.039], [-8.031, 4.25, 8.046], [-6.017, 2.822, 8.053], [-2.002, 1.386, 9.926], [-12.057, 0.062, 9.974], [-0.001, 5.688, 10.01], [-14.059, 1.449, 10.049], [-3.982, 5.631, 10.068], [-6.004, 1.367, 10.055], [-10.036, 1.461, 10.088], [-8.034, 0.01, 10.06], [-1.909, 2.619, 11.993], [-12.147, 4.485, 12.037], [-0.034, 4.339, 12.045], [-3.952, 4.14, 12.06], [-14.108, 2.85, 12.063], [-10.132, 2.944, 12.118], [-5.926, 2.615, 12.148], [-8.016, 4.417, 12.161], [-1.954, 0.828, 14.216], [-12.585, 0.517, 14.244], [-1.817, 3.67, 14.252], [-7.305, 0.637, 14.29], [-12.354, 3.349, 14.284], [-7.12, 3.447, 14.361], [-15.262, 5.026, 14.331], [-15.094, 2.167, 14.345], [-9.792, 1.932, 14.397], [-4.463, 4.964, 14.383], [-4.56, 2.091, 14.393], [-9.785, 4.757, 14.47], [-0.255, 0.747, 16.444], [-10.925, 0.571, 16.5], [-5.627, 0.638, 16.502], [-0.259, 3.577, 16.513], [-13.556, 4.856, 16.506], [-13.553, 2.048, 16.514], [-2.888, 2.139, 16.54], [-2.898, 4.956, 16.536], [-8.208, 4.888, 16.6], [-10.943, 3.406, 16.603], [-5.587, 3.474, 16.591], [-8.23, 2.078, 16.608], [-1.34, 2.082, 18.749], [-6.689, 2.064, 18.822], [-12.037, 2.033, 18.777], [-4.056, 0.662, 18.772], [-9.388, 0.652, 18.8], [-14.756, 0.657, 18.726], [-1.345, 4.943, 18.754], [-6.685, 4.923, 18.817], [-12.037, 4.908, 18.77], [-14.725, 3.488, 18.737], [-4.019, 3.499, 18.795], [-9.358, 3.498, 18.817], [-15.854, 4.9, 20.972], [-5.14, 4.881, 21.035], [-10.5, 4.916, 21.023], [-2.43, 3.486, 21.017], [-7.782, 3.491, 21.066], [-13.15, 3.497, 20.992], [-15.849, 2.085, 20.968], [-5.145, 2.067, 21.04], [-10.501, 2.116, 21.014], [-13.179, 0.651, 20.974], [-2.465, 0.65, 20.993], [-7.811, 0.66, 21.055]]}}], "notes_on_the_results": {"notes": ["the search could add or remove atoms at the chemical potentials given, as if from a reservoir, and the interface energy includes what that gained; had the two crystals been their only source, with pure elements left over, the same cells would give 1.02 J/m², or less if those elements reacted in turn"]}, "run_times": ["structure search with the learned potential PET-MAD, 5 runs (96 to 200 atoms): 339 to 850 s each on 16 vCPUs (AMD EPYC, Intel Xeon).", "r²SCAN relaxation in our DFT code, 4 runs (96 to 200 atoms): 77 to 310 s each on 16 vCPUs (AMD EPYC).", "r²SCAN single point in our DFT code (192 atoms): 708 s on 60 vCPUs (Intel Xeon).", "r²SCAN single point in our DFT code, 2 runs (176 to 200 atoms): 116 to 184 s each on 60 vCPUs (AMD EPYC, Intel Xeon).", "r²SCAN single point in our DFT code (96 atoms): 118 s on 16 vCPUs (AMD EPYC)."]}